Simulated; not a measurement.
{"material": "Two layers of GaS, parallel, at −4% biaxial strain", "series": ["Two layers of GaS, parallel: the biaxial strain changes"], "method": "Plane-wave PAW DFT in VASP, with static nuclei and a dipole correction, for a free-standing stack. It's relaxed in r²SCAN+rVV10 at 480 eV and 12×12 k-points, and again in each of rev-vdW-DF2, optB86b-vdW and LDA, on that method's own lattice. The lattice is the lone layer's, with the stated strain (positive is tensile). HSE06-D3(BJ) gives single points on the r²SCAN+rVV10 structures, at 350 eV and 9×9 k-points. Levels are generalised Kohn–Sham ones, on the mesh and the lines of symmetry, or for HSE06 on its mesh and at the main method's edges and valleys. Spin–orbit coupling is left out unless it's named, and starts with spin were tried in r²SCAN+rVV10. Each layer's type of structure is assumed, and it may never have been made in that form. The whole upper layer is shifted along the cell's long diagonal, and at each shift only its mean place in the plane is held. Each stacking keeps its symmetry, which in the hollows is threefold. Barriers and stresses are read from a Fourier series through those energies and slopes. Real bilayers switch by moving their walls, so the barrier gives no coercive field. The FFT grids are set by hand, so that compared runs share them, and VASP warns wherever one is under its accurate size.", "definitions": "In the eclipsed stacking the facing anions lie over each other, and the hollow ones are a third and two thirds of the cell's long diagonal from it. A stacking's letters are its planes' sites from the bottom, with capitals for the anions and a space between layers. Two layers are parallel if the sites run the same way from the first plane of each to its second. The binding energy is against the layers alone on the same lattice, per area of one interface, and a spacing is between the facing planes of atoms. The potential's step is the electrostatic potential in the vacuum above less that below, and so is positive where the dipole points up. An electron's vacuum level is that much higher below than above. The polarisation is the dipole per area, which is ε₀ times the step. The moved electrons are those that cross the middle of a gap as the layers are put together.", "known_errors": ["Against measurements, r²SCAN+rVV10's mean absolute error, as a share of their mean, is 16% for the steps of BN's and four dichalcogenides' parallel stacks of 2 to 6 layers (chiefly Wang et al., arXiv:2108.07659, and Cao et al., arXiv:2407.20303; 14 values, mostly too low; 18% in changes between like cases, with 13 of 16 the right way; mark met); 2.8% for a BN bilayer's steps up to 1.7 GPa (arXiv:2609.30491; 5 values, mostly too high; 13% in changes between like cases, with 10 of 10 the right way; mark met); 6% for the splittings at K between the layers of WSe₂ (2 values; 36% in changes between like cases, with 1 of 1 the right way; mark met); 7% for bilayers' shear modes (10 values, mostly too low; 29% in changes between like cases, with 4 of 4 the right way; mark met); 6% for their breathing modes (7 values, mostly too low; 48% in changes between like cases, with 5 of 5 the right way; mark met); 51% for a shear wall's width in WS₂ (Weston et al., arXiv:1911.12664, who don't define it; 1 value, too high; mark missed); 0.3% for hexagonal layers' lattice constants, against their bulk crystals' (11 values, mostly too high; 2.2% in changes between like cases, with 53 of 53 the right way; mark met); 1.6% for the distances between layers' middles, against their bulk crystals' (13 values, mostly too high; 3.4% in changes between like cases, with 67 of 67 the right way; mark met). The marks are our own, and were set beforehand.", "Barriers and binding energies weren't checked against measurements. In an early sample of these bilayers, the bridge's energy differs from the RPA's by 6% (40 cases, and 30% at worst) in r²SCAN+rVV10, and by 77% (40 cases, mostly above, and 124% at worst) in HSE06-D3(BJ). Neither the RPA nor HSE06-D3(BJ) has its own spacings, on which that energy depends steeply.", "The LDA has no long-range dispersion. Its binding energies in an early sample of bilayers differ from r²SCAN+rVV10's by 34% (144 cases, mostly below, and 50% at worst).", "In an early sample, Quantum ESPRESSO differs from VASP by 7% (47 cases, mostly below, and at worst −9.9 against +1.9 mV) in the step, and 11% (56 cases, mostly below, and 18% at worst) in the bridge's energy. Each such percentage is the sum of the differences' sizes over the sum of the values'. A later case can differ by more than the sample's worst.", "A Janus layer's own step differs between the codes through Quantum ESPRESSO's potentials, which were made for PBE. In one MoSSe layer its step is 11% under VASP's with PseudoDojo's and 5% over with SG15's, while harder potentials move VASP's by under 2%.", "Band edges and gaps weren't checked against measurements. These methods' gaps, HSE06's included, are usually under a free layer's quasiparticle gap."], "layers_from_the_bottom": [{"layer": "GaS", "structure": "of GaSe's type", "r²SCAN+rVV10": {"own_lattice_constant_A": 3.576, "strain_percent": -4.0, "size_of_its_own_step_V": 0.0}}], "symmetry": "The two hollow stackings are each other's mirror images, with the same energy and opposite dipoles. So only the first is listed, and the bridge and the eclipsed stacking have no vertical dipole.", "lattice_constant_A": {"r²SCAN+rVV10": 3.433, "rev-vdW-DF2": 3.456, "optB86b-vdW": 3.448, "LDA": 3.391}, "binding_energy_in_the_lower_hollow_meV_per_A2": {"r²SCAN+rVV10": 16.09, "LDA": 8.2}, "stackings": {"first hollow": {"sites": "AbbA BccB", "spacing_A": {"r²SCAN+rVV10": 3.239, "rev-vdW-DF2": 3.174, "optB86b-vdW": 3.176, "LDA": 3.08}, "potential's_step_mV": {"r²SCAN+rVV10": -12.3, "rev-vdW-DF2": -17.9, "optB86b-vdW": -16.8, "LDA": -23.0, "HSE06-D3(BJ)": -10.2}, "upward_force_left_on_the_upper_layer_eV_per_A_per_cell": {"HSE06-D3(BJ)": -0.071}, "electrons_moved_up_1e12_per_cm2": {"r²SCAN+rVV10": [0.45]}, "rise_of_the_mean_potential_at_the_atoms_between_the_layers_mV": {"r²SCAN+rVV10": -12.4, "rev-vdW-DF2": -17.5, "rev-vdW-DF2 with spin–orbit coupling": -17.6, "optB86b-vdW": -16.4, "LDA": -22.6, "HSE06": -9.9}, "shear_mode_of_rigid_layers_per_cm": {"r²SCAN+rVV10": 14.7, "rev-vdW-DF2": 14.8, "optB86b-vdW": 14.9, "LDA": 15.2}, "breathing_mode_of_rigid_layers_per_cm": {"r²SCAN+rVV10": 29.3, "rev-vdW-DF2": 29.6, "optB86b-vdW": 29.8, "LDA": 28.3}, "gap_eV": {"r²SCAN+rVV10": 2.671, "rev-vdW-DF2": 2.402, "rev-vdW-DF2 with spin–orbit coupling": 2.388, "optB86b-vdW": 2.41, "LDA": 2.25, "HSE06": 3.156}, "valence_and_conduction_edges_against_the_vacuum_above_eV": {"r²SCAN+rVV10": [-6.493, -3.823], "rev-vdW-DF2": [-6.41, -4.008], "rev-vdW-DF2 with spin–orbit coupling": [-6.408, -4.02], "optB86b-vdW": [-6.39, -3.98], "LDA": [-6.377, -4.127], "HSE06": [-6.815, -3.659]}, "their_places": {"r²SCAN+rVV10": ["0.25 of the way from Γ to K, with 49% and 51% on the layers from the bottom", "K, with 98% and 2% on the layers from the bottom"], "rev-vdW-DF2 with spin–orbit coupling": ["0.25 of the way from Γ to K, with 49% and 51% on the layers from the bottom", "K, with 98% and 2% on the layers from the bottom"], "HSE06": ["0.26 of the way from Γ to K, with 49% and 51% on the layers from the bottom", "K, with 99% and 1% on the layers from the bottom"]}}, "bridge": {"sites": "midway between the hollows", "energy_over_the_first_hollow_meV_per_cell": {"r²SCAN+rVV10": 10.57, "LDA": 10.15, "HSE06-D3(BJ)": 15.44}, "spacing_A": {"r²SCAN+rVV10": 3.332, "LDA": 3.2}, "upward_force_left_on_the_upper_layer_eV_per_A_per_cell": {"HSE06-D3(BJ)": -0.07}}, "eclipsed": {"sites": "AbbA AbbA", "energy_over_the_first_hollow_meV_per_cell": {"r²SCAN+rVV10": 53.6, "optB86b-vdW": 54.33, "LDA": 41.93, "HSE06-D3(BJ)": 80.15}, "spacing_A": {"r²SCAN+rVV10": 3.784, "rev-vdW-DF2": 3.703, "optB86b-vdW": 3.695, "LDA": 3.695}, "upward_force_left_on_the_upper_layer_eV_per_A_per_cell": {"HSE06-D3(BJ)": -0.068}}}, "sliding_between_the_hollows": {"change_in_the_step_from_the_first_to_the_second_mV": {"r²SCAN+rVV10": 24.6, "rev-vdW-DF2": 35.9, "optB86b-vdW": 33.7, "LDA": 45.9, "HSE06-D3(BJ)": 20.5}, "half_the_change_in_polarisation_pC_per_m": {"r²SCAN+rVV10": 0.109, "rev-vdW-DF2": 0.159, "optB86b-vdW": 0.149, "LDA": 0.203, "HSE06-D3(BJ)": 0.091}, "methods_agree_on_that_change's_sign": "yes", "barrier_from_the_lower_hollow_meV_per_cell": {"r²SCAN+rVV10": 10.57, "LDA": 10.15}, "barrier_from_the_lower_hollow_meV_per_A2": {"r²SCAN+rVV10": 1.035, "LDA": 1.019}, "largest_shear_stress_out_of_the_lower_hollow_MPa": {"r²SCAN+rVV10": 263.0, "optB86b-vdW": 266.0, "LDA": 265.0}}, "lone_wall_between_opposite_domains": {"model": "These are worked out from each method's sliding curve and the layer's stiffness, by the continuum Frenkel–Kontorova model of two flat sheets that share the strain, and not from a cell with a wall in it. A shear wall runs along the slip, and a tensile one across it. The width is the slip over its steepest gradient.", "layer's_C11_and_C12_N_per_m": {"r²SCAN+rVV10": [127.3, 35.8], "rev-vdW-DF2": [111.2, 32.3], "optB86b-vdW": [112.5, 33.0], "LDA": [121.0, 36.5]}, "shear_wall's_energy_eV_per_nm": {"r²SCAN+rVV10": 0.716, "rev-vdW-DF2": 0.67, "optB86b-vdW": 0.674, "LDA": 0.681}, "shear_wall's_width_nm": {"r²SCAN+rVV10": 5.21, "rev-vdW-DF2": 4.86, "optB86b-vdW": 4.84, "LDA": 4.98}, "tensile_wall's_energy_eV_per_nm": {"r²SCAN+rVV10": 1.194, "rev-vdW-DF2": 1.124, "optB86b-vdW": 1.135, "LDA": 1.153}, "tensile_wall's_width_nm": {"r²SCAN+rVV10": 8.68, "rev-vdW-DF2": 8.15, "optB86b-vdW": 8.14, "LDA": 8.43}}, "r²SCAN+rVV10_along_the_long_diagonal": {"shift_from_the_eclipsed_stacking_A": [0.0, 0.991, 1.982, 2.478, 2.973], "energy_meV_per_cell": [53.6, 32.54, 0.0, 5.93, 10.57], "spacing_A": [3.784, 3.545, 3.239, 3.29, 3.332], "potential's_step_mV": [0.0, -1.6, -12.3, -7.9, 0.0]}, "r²SCAN+rVV10_structure_in_the_first_hollow": {"cell_A": [[2.9733, -1.7167, 0.0], [2.9733, 1.7167, 0.0], [0.0, 0.0, 27.0]], "fractional_positions": {"S": "0.0000 0.0000 0.2652; 0.0000 0.0000 0.4400; 0.3333 0.3333 0.5600; 0.3333 0.3333 0.7348", "Ga": "0.3333 0.3333 0.3076; 0.3333 0.3333 0.3976; 0.6667 0.6667 0.6023; 0.6667 0.6667 0.6924"}}, "run_times": ["r²SCAN+rVV10 relaxation in VASP, 8 runs (4 to 8 atoms): 144 to 904 s each on 8 vCPUs (AMD EPYC, Intel Xeon).", "r²SCAN+rVV10 relaxation in VASP, 4 runs (8 atoms): 522 to 1,170 s each on 16 vCPUs (AMD EPYC, Intel Xeon).", "r²SCAN+rVV10 single point and bands in VASP (8 atoms): 251 s on 16 vCPUs (AMD EPYC).", "r²SCAN+rVV10 single points in VASP (8 atoms): 1,146 s on 8 vCPUs (Intel Xeon).", "rev-vdW-DF2 relaxation in VASP, 7 runs (4 to 8 atoms): 35 to 352 s each on 8 vCPUs (AMD EPYC, Intel Xeon).", "rev-vdW-DF2 relaxation in VASP, 3 runs (8 atoms): 272 to 333 s each on 16 vCPUs (AMD EPYC, Intel Xeon).", "rev-vdW-DF2 single point and bands in VASP (8 atoms): 111 s on 16 vCPUs (AMD EPYC).", "rev-vdW-DF2 single point and bands with spin–orbit coupling in VASP (8 atoms): 395 s on 32 vCPUs (AMD EPYC).", "rev-vdW-DF2 single points in VASP (8 atoms): 433 s on 8 vCPUs (AMD EPYC).", "optB86b-vdW relaxation in VASP, 7 runs (4 to 8 atoms): 69 to 282 s each on 8 vCPUs (AMD EPYC, Intel Xeon).", "optB86b-vdW relaxation in VASP, 3 runs (8 atoms): 281 to 429 s each on 16 vCPUs (AMD EPYC, Intel Xeon).", "optB86b-vdW single point and bands in VASP (8 atoms): 138 s on 16 vCPUs (AMD EPYC).", "optB86b-vdW single points in VASP (8 atoms): 317 s on 8 vCPUs (AMD EPYC).", "LDA relaxation in VASP, 7 runs (4 to 8 atoms): 22 to 184 s each on 8 vCPUs (AMD EPYC, Intel Xeon).", "LDA relaxation in VASP, 3 runs (8 atoms): 261 to 349 s each on 16 vCPUs (AMD EPYC, Intel Xeon).", "LDA single point and bands in VASP (8 atoms): 153 s on 16 vCPUs (AMD EPYC).", "LDA single points in VASP (8 atoms): 407 s on 8 vCPUs (AMD EPYC).", "HSE06-D3(BJ) single point in VASP, 3 runs (8 atoms): 1,087 to 2,610 s each on 32 vCPUs (AMD EPYC, Intel Xeon).", "r²SCAN+rVV10 single points with spin in VASP (8 atoms): 1,040 s on 8 vCPUs (AMD EPYC).", "r²SCAN+rVV10 single points of the layers, together and alone, in VASP (8 atoms): 455 s on 8 vCPUs (AMD EPYC)."]}